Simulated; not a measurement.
{"formula": "Na2Zn(OH)4", "space_group": "P2_1/c", "property": "Bader charges", "method": {"name": "r²SCAN, with Bader's analysis of the density", "program": "our DFT code", "known_error": "In our tests on over 100 crystals, our DFT code's and VASP's mean charges of an element differed by 0.01 e in the median, and by about 0.3 e at most, in perchlorates, where our DFT code's match a calculation with all the electrons."}, "notes": ["A Bader charge is not an oxidation state: in a salt it's usually smaller, and in an alloy it also counts how the atoms share the space.", "Our own script averages the atoms' charges, and gives any maximum of the density on a bond between two like atoms of a non-metal or metalloid to those atoms.", "The remaining notes are on the crystal's structure and ground state.", "The gap in r²SCAN is typically 20 to 30% too narrow, by our tests."], "caution": "The crystal's structure or ground state is in some doubt; see the notes after the results.", "structure": {"cell": {"a": 7.775, "b": 6.411, "c": 10.917, "beta": 129.75}, "sites": [["Na", "4e", 0.0084, 0.0607, 0.2825], ["Na", "4e", 0.4852, 0.75, 0.9932], ["Zn", "4e", 0.1845, 0.246, 0.6319], ["O", "4e", 0.1291, 0.7338, 0.9456], ["O", "4e", 0.182, 0.174, 0.9603], ["O", "4e", 0.3283, 0.0228, 0.2895], ["O", "4e", 0.3259, -0.0076, 0.7593], ["H", "4e", 0.2092, 0.6724, 0.0503], ["H", "4e", 0.1827, 0.0233, 0.973], ["H", "4e", 0.2673, 0.602, 0.7253], ["H", "4e", 0.4526, 0.5283, 0.2628]], "relaxed_in": "r²SCAN", "starting_structure": "a measured one from the Crystallography Open Database"}, "values": {"mean_charges_e": {"Na": 0.88, "Zn": 1.27, "O": -1.32, "H": 0.56}, "mean_basin_volumes_Å3": {"Na": 8.2, "Zn": 11.2, "O": 17.0, "H": 2.3}}, "ground_state": {"method": "r²SCAN", "program": "our DFT code", "energy_above_hull_meV_per_atom": 0, "magnetic_order": "none"}, "notes_on_the_results": {"notes": ["The remaining notes are on the crystal's structure and ground state.", "Its volume ends 5% smaller than in the measured structure from which it began, which is beyond the usual error."]}, "run_times": {"this_property": ["Our DFT code, r²SCAN single point with Bader charges (44 atoms, 90 k-points): 18 s on 16 vCPUs (AMD EPYC)."]}}